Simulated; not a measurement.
{"formula": "Cs4Ca3InBr12", "space_group": "Im-3m", "property": "relaxed structure and formation energy", "method": {"name": "r²SCAN+rVV10", "program": "dft"}, "notes": ["A learned potential took the relaxation's first steps, and DFT finished it. No distortion of lower symmetry was looked for, except any that an order of spins or orbitals brings, so the crystal may be unstable against one.", "The hull is built from a list of measured and predicted phases of these elements, in the same method. Most of those were relaxed by a learned potential and then loosely by DFT, which in a few left the potential's cell as it was.", "A label such as Br1 counts that element's sites, in the structure's order.", "The formation energy is relative to bcc Cs, fcc Ca, fcc In and solid Br₂.", "Our list of phases has no other structure of this formula, so none was compared.", "r²SCAN+rVV10 can choose the wrong magnetic order, or give one to a crystal that really has none."], "caution": "Some of these results are doubtful; see the notes after them.", "structure": {"cell": {"a": 11.331}, "sites": [["Cs", "8c", 0.25, 0.25, 0.25], ["Ca", "6b", 0, 0.5, 0.5], ["In", "2a", 0, 0, 0], ["Br", "12d", 0.25, 0, 0.5], ["Br", "12e", 0.2503, 0, 0]], "relaxed_in": "r²SCAN+rVV10", "before_relaxation": {"source": "a calculated one from the Alexandria database", "space_group": "Im-3m", "cell": {"a": 11.56}, "sites": [["Cs", "8c", 0.25, 0.25, 0.25], ["Ca", "6b", 0, 0.5, 0.5], ["In", "2a", 0, 0, 0], ["Br", "12d", 0.25, 0, 0.5], ["Br", "12e", 0.2509, 0, 0]]}}, "values": {"formation_energy_eV_per_atom": -2.009, "energy_above_hull_meV_per_atom": 42, "cohesive_energy_eV_per_atom": 3.52, "band_gap_eV": 0.36, "density_g_per_cm3": 3.94, "volume_Å3_per_atom": 36.37, "magnetic_order": "antiferromagnetic", "kind_of_order_is_decided_in_this_method": false, "net_moment_μB_per_formula_unit": 0.0, "dimensions_of_bonding": 3, "is_polar": false, "nearest_neighbours_Å": {"Ca–Br": 2.83, "In–Br": 2.84, "Cs–Br": 4.01}, "neighbours": {"Cs": "12 Br at 4.01 Å [CsBr₁₂ cuboctahedron]", "Ca": "6 Br at 2.83 Å [CaBr₆ octahedron]", "In": "6 Br at 2.84 Å [InBr₆ octahedron]", "Br1": "2 Ca at 2.83 Å (180° apart) and 4 Cs at 4.01 Å", "Br2": "1 Ca at 2.83 Å, 1 In at 2.84 Å and 4 Cs at 4.01 Å"}, "lowest_mixture_of_other_formulas": [{"formula": "CsCaBr3", "space_group": "I4/mcm", "share_of_atoms": 0.75, "formation_energy_eV_per_atom": -2.256, "structure_is_by_analogy": true}, {"formula": "Cs3In2Br9", "space_group": "P6_3/mmc", "share_of_atoms": 0.233, "formation_energy_eV_per_atom": -1.537, "structure_is_from": "Alexandria"}, {"formula": "In", "share_of_atoms": 0.017}], "energy_above_that_mixture_meV_per_atom": 42}, "notes_on_the_results": {"notes": ["Its opposed spins lie so far apart that its lead over parallel ones probably comes from another filling of the orbitals, and not from their coupling, so the kind of order isn't decided.", "Through its 6 Br, Ca shares corners with 4 Ca (Ca–Br–Ca 180°) and 2 In. Through its 6 Br, In shares corners with 6 Ca. That count leaves out Cs.", "Whether the band gap is direct is left open, since the calculated cell, of 40 atoms, is nearly 8 copies of a smaller one, whose bands it folds together.", "In r²SCAN+rVV10, a gap as narrow as this crystal's is often half the real one, or less."], "on_the_method": {"known_error": "On compounds with a large volume per atom in our tests, it missed measured formation enthalpies by 0.06 eV per atom and volumes by 1.7% on average. Its competing phases and elements may have used any of our builds. Put on one zero, their energies agreed within 0.13 meV per atom in nine of ten, but about one magnetic run in fifty ended in another state."}}, "run_times": {"relaxation_and_ground_state": ["The learned potential PET-MAD, first guess at the structure, which DFT may not use (20 atoms): 17 s on 4 vCPUs (AMD EPYC).", "r²SCAN+rVV10 single point, 4 runs (20 atoms): from 15 s (3×3×3 k-mesh, light settings) to 40 s (32 k-points, spin-polarised, light settings) on 4 vCPUs (Intel Xeon), summing to 1.8 min.", "r²SCAN+rVV10 single point, 2 runs (40 atoms, 16 k-points, spin-polarised, light settings): 15 to 28 s each on 16 vCPUs (Intel Xeon).", "r²SCAN+rVV10 relaxation, 4 runs (spin-polarised): from 22 s (20 atoms, 3×3×3 k-mesh, 5 steps) to 49 s (40 atoms, 32 k-points, 2 steps) on 16 vCPUs (Intel Xeon), summing to 2.1 min.", "r²SCAN+rVV10 single point with band energies, 3 runs (40 atoms, 32 k-points, spin-polarised): from 95 s (bands at 8 k-points) to 2.9 min (bands at 74 k-points) on 16 vCPUs (Intel Xeon), summing to 6.5 min.", "Together these used 2.6 vCPU-hours."]}}